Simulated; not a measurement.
{"formula": "AgBiS2", "space_group": "R-3m", "property": "phonon spectrum", "method": {"name": "harmonic phonons by finite displacements in r²SCAN+rVV10", "program": "Our DFT code for the forces and phonopy 4.13 for the interpolation, with our own scripts for the force constants and sums", "known_error": "In our tests of r²SCAN, 11 of 136 crystals with a measured structure had an imaginary mode, and in 7 crystals whose lowest mode was at 20i to 73i cm⁻¹, VASP's lay within 9 cm⁻¹ of it."}, "notes": ["The force constants are from frozen waves at 8 distinct wavevectors, on a superlattice that is at least 16 Å across.", "The LO–TO splitting is from Born charges and ε∞ found by perturbation theory in our DFT code with r²SCAN.", "The optical frequencies at Γ are without the shift of the longitudinal modes.", "The zone's boundary is listed only where a wave doubles the cell.", "The dispersion's lines are in the reciprocal axes of the conventional cell, and run from Γ up to the wave that doubles the primitive cell. A point with * is interpolated, which is least sure for the lowest branches, and can make a real mode imaginary. At ζ = 0 the longitudinal modes have their shift for that direction.", "A negative frequency is an imaginary one.", "Wavevectors q are in the reciprocal axes of the conventional cell.", "The vibrations are calculated without spin–orbit coupling, which can shift them with such heavy atoms.", "The remaining notes are on the crystal's structure and ground state.", "A crystal with this formula and space group has been made, but this one began from another, predicted structure, and needn't have the same arrangement of atoms.", "r²SCAN+rVV10 puts Cu's and Ag's filled d levels too high, so such a compound's gap is typically 0.6 to 1.1 eV too narrow, and can close.", "With spin–orbit coupling a gap in r²SCAN+rVV10 is usually too narrow, so it needn't be nearer the real one than the gap without."], "caution": "Some of these results are doubtful; see the notes after them.", "values": {"has_imaginary_modes": true, "most_imaginary_frequency_cm-1": -23, "most_imaginary_at": "q = (0, 1/2, 1)", "highest_frequency_cm-1": 375, "optical_frequencies_at_gamma_cm-1": [36, 36, 149, 149, 152, 208, 208, 354, 355], "highest_longitudinal_frequency_at_gamma_cm-1": 372, "frequencies_at_zone_boundary_cm-1": {"q = (0, 1/2, 1)": [-23, 23, 34, 44, 69, 136, 145, 150, 202, 228, 332, 340], "q = (0, 0, 3/2)": [-13, -13, 44, 44, 92, 123, 132, 132, 213, 213, 349, 375], "q = (1/2, 0, 1/2)": [20, 38, 41, 42, 112, 113, 124, 131, 210, 234, 316, 357]}, "dispersion_cm-1": {"(ζ, 0, 0)": {"ζ = 0": [0, 0, 0, 36, 45, 149, 152, 208, 208, 241, 354, 355], "ζ = 3/8*": [20, 30, 38, 38, 97, 126, 134, 138, 208, 235, 325, 353], "ζ = 3/4": [24, 29, 42, 56, 83, 123, 132, 169, 208, 226, 333, 360], "ζ = 9/8*": [25, 31, 38, 44, 72, 133, 142, 182, 203, 207, 344, 368], "ζ = 3/2": [-23, 23, 34, 44, 69, 136, 145, 150, 202, 228, 332, 340]}, "(ζ, ζ, 0)": {"ζ = 0": [0, 0, 0, 36, 45, 149, 152, 208, 208, 241, 354, 355], "ζ = 1/6*": [19, 29, 34, 42, 89, 127, 152, 174, 189, 233, 334, 351], "ζ = 1/4": [21, 26, 40, 59, 103, 110, 122, 184, 190, 231, 321, 350], "ζ = 1/3*": [-2, 27, 37, 70, 95, 105, 119, 192, 193, 232, 318, 346], "ζ = 1/2": [-23, 23, 34, 44, 69, 136, 145, 150, 202, 228, 332, 340]}, "(0, 0, ζ)": {"ζ = 0": [0, 0, 0, 36, 36, 149, 149, 155, 208, 208, 354, 372], "ζ = 3/8*": [-3, -3, 29, 37, 37, 146, 146, 152, 209, 209, 353, 373], "ζ = 3/4*": [-7, -7, 39, 39, 56, 140, 140, 144, 211, 211, 351, 374], "ζ = 9/8*": [-11, -11, 42, 42, 80, 132, 134, 134, 213, 213, 350, 375], "ζ = 3/2": [-13, -13, 44, 44, 92, 123, 132, 132, 213, 213, 349, 375]}}, "density_of_states": {"bin_width_cm-1": 20, "percent_of_modes": [4, 15, 10, 5, 4, 4, 10, 7, 3, 6, 6, 7, 0, 0, 0, 1, 6, 8, 1], "percent_imaginary": 2.5}, "mean_frequency_cm-1": null, "zero_point_energy_meV_per_atom": null, "vibrational_entropy_J_per_K_mol_atoms": null, "isochoric_heat_capacity_J_per_K_mol_atoms": null}, "structure": {"cell": {"a": 4.104, "c": 23.031}, "sites": [["Ag", "3a", 0, 0, 0], ["Bi", "3b", 0, 0, 0.5], ["S", "6c", 0, 0, 0.1012]], "relaxed_in": "r²SCAN+rVV10", "starting_structure": "a calculated one from the Alexandria database"}, "ground_state": {"method": "r²SCAN+rVV10", "program": "our DFT code", "energy_above_hull_meV_per_atom": 101, "magnetic_order": "none"}, "notes_on_the_results": {"notes": ["There are imaginary modes at 3 of the 8 wavevectors that were calculated. The lowest calculated mode is 23i cm⁻¹ at q = (0, 1/2, 1). It has 95% of its kinetic energy on Ag, and moves the atoms mostly perpendicular to c. Ag moves furthest. So the crystal would probably distort at 0 K, unless zero-point motion prevents it. Heat can make such a structure stable, which harmonic phonons can't show.", "The sums over the modes don't count as values, since they need every mode to be real. With every imaginary mode, which is 2.5% of all, taken as a real one of the same size, the sums over the zone give a mean frequency of 147 cm⁻¹, a zero-point energy of 27.3 meV per atom, and at 298 K an entropy of 43.8 and a heat capacity of 23.5 J/(K·mol of atoms). The lowest gap in the spectrum runs from 241 to 316 cm⁻¹.", "The remaining notes are on the crystal's structure and ground state.", "The crystal lies 101 meV per atom above another structure of this formula, one from our own calculations in space group P3_121."]}, "run_times": {"this_property": ["Our DFT code, r²SCAN+rVV10 single point, 7 runs (4 atoms, 256 k-points): 10 to 24 s each on 4 vCPUs, summing to 1.8 min.", "Our DFT code, r²SCAN+rVV10 single point, 27 runs: from 10 s (8 atoms, 128 k-points) to 35 s (16 atoms, 64 k-points) on 16 vCPUs (Intel Xeon), summing to 9.1 min.", "Our DFT code, r²SCAN DFPT permittivity and Born charges with their ground state (4 atoms, 196 k-points, 784-point k-mesh for the density and further k-points of its own for the field's response): 65 s on 4 vCPUs (Intel Xeon).", "phonopy, phonon spectrum and thermal properties from given force constants (4 atoms): 2 s on 4 vCPUs (AMD EPYC).", "phonopy, phonon density of states from given force constants (4 atoms): 1 s on 4 vCPUs (AMD EPYC).", "phonopy, phonon dispersion from given force constants (4 atoms): 2 s on 4 vCPUs (AMD EPYC).", "Together these used 2.6 vCPU-hours."]}}